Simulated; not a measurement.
{"formula": "Zr6Cu16Al7", "space_group": "Fm-3m", "property": "plasma frequency and Fermi velocity", "method": {"name": "r²SCAN", "program": "The DFT code and BoltzTraP2 26.3.1", "known_error": "In our tests on 28 metals, its plasma frequencies missed the measured ones by 13% in the median and were mostly too high, most of all in the magnets Fe and FeSn, at 1.7 and 2.6 times the measured."}, "notes": ["BoltzTraP2 interpolated the bands from 145 irreducible k-points. The sums over the Fermi surface are at 300 K, without spin–orbit coupling. The plasma frequency is Drude's, unscreened. All electrons are taken to have one mean free path λ, which isn't calculated. Correlations that make electrons heavier are left out."], "structure": {"cell": {"a": 11.868}, "sites": [["Zr", "24e", 0.2934, 0, 0], ["Cu", "32f", 0.1195, 0.1195, 0.1195], ["Cu", "32f", 0.3283, 0.3283, 0.3283], ["Al", "4a", 0, 0, 0], ["Al", "24d", 0, 0.25, 0.25]], "relaxed_in": "r²SCAN", "starting_structure": "a calculated one from the Materials Project"}, "values": {"plasma_frequency_eV": 2.07, "rms_fermi_velocity_1e5_m_per_s": 2.43, "resistivity_times_mean_free_path_1e-16_ohm_m2": 30.6}, "ground_state": {"method": "r²SCAN", "program": "dft", "energy_above_hull_meV_per_atom": 0, "magnetic_order": "none"}, "notes_on_the_results": {"notes": ["On their own k-mesh, these sums have 0.40 states per eV and atom at the Fermi level."]}, "run_times": {"this_property": ["r²SCAN single point with band energies, 7 runs (29 atoms, 5×5×5 k-mesh): from 14 s (bands at 16 k-points) to 97 s (bands at 320 k-points) on 16 vCPUs (AMD EPYC), summing to 5.8 min.", "BoltzTraP2, band interpolation and Boltzmann transport, 4 runs (29 atoms, 9 bands): from 3 s (16 irreducible k-points) to 3 s (145 irreducible k-points) on 4 vCPUs (AMD EPYC), summing to 12 s.", "Together these used 94 vCPU-minutes."]}}